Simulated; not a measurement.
{"formula": "Rb2ZrF6", "space_group": "P-3m1", "property": "relaxed structure and ground state", "method": {"name": "LDA", "program": "dft", "in_general": "The crystal is relaxed with density functional theory in a plane-wave PAW code, using LDA, the local density approximation, with spin. DFT starts from a learned potential's guess (PET-MAD or PET-OMat) where that lies near the starting structure, and from the starting structure too where the guess goes far. A few collinear magnetic orders are tried wherever a moment survives, and the relaxation keeps the starting symmetry unless such an order lowers it. All this is at 0 K, for perfectly ordered crystals, without zero-point energy, spin–orbit coupling, a Hubbard U or long-range dispersion forces.", "caveats": ["Its PAW files were made for PBE, and in tests two programs' LDA formation energies typically differed by 0.01 eV per atom, and by 0.02 in oxides."]}, "values": {"volume_Å3_per_atom": 15.65, "density_g_per_cm3": 4.43, "formation_energy_eV_per_atom": -3.61, "band_gap_eV": 6.98, "least_direct_gap_eV": 6.98, "magnetic_order": "none"}, "structure": {"cell": {"a": 5.951, "c": 4.594}, "sites": [["Rb", "2d", "1/3", "2/3", 0.2955], ["Zr", "1a", 0, 0, 0], ["F", "6i", 0.1626, 0.8374, 0.764]], "relaxed_in": "LDA", "starting_structure": "a measured one from the Crystallography Open Database", "before_relaxation": {"space_group": "P-3m1", "cell": {"a": 6.16, "c": 4.82}, "sites": [["Rb", "2d", "1/3", "2/3", 0.309], ["Zr", "1a", 0, 0, 0], ["F", "6i", 0.167, 0.833, 0.794]]}}, "measured": ["Measured at an unlisted temperature: a = 6.160 Å and c = 4.820 Å (Bode and Teufer, Zeitschrift für anorganische und allgemeine Chemie 283, 18, 1956; COD 1534286). The relaxed volume is 11.1% smaller. In the measured cell, the relaxed fractional coordinates put every atom within 0.16 Å of its measured place."], "notes_on_the_results": {"notes": ["Relaxed Rb₂ZrF₆: space group P-3m1, 9 atoms in the primitive cell, 15.65 Å³ per atom, 4.43 g/cm³", "Neighbours: Rb has 12 F (3 at 2.78, 6 at 2.99 and 3 at 3.01 Å) [RbF₁₂ anticuboctahedron]. Zr has 6 F at 2.00 Å [ZrF₆ octahedron, angles 87 to 93°]. F has 1 Zr at 2.00 Å and 4 Rb (1 at 2.78, 2 at 2.99 and 1 at 3.01 Å). The shortest Rb–Zr distance is 3.69 Å and Rb–Rb 3.92 Å.", "Formation energy: −3.610 eV per atom, from bcc Rb (space group Im-3m), ω-Zr (space group P6/mmm; LDA puts this form 15 meV per atom lower than hcp Zr) and F₂ molecules.", "Magnetism: no moments survive from a start with parallel spins.", "Band gap (LDA): 6.98 eV, direct, at Γ. The valence bands are as high at a point near k = (0, 0.29, 0.33), to within 0.01 eV. Here k is in the reciprocal axes of the conventional cell."]}, "run_times": {"this_calculation": ["LDA single point, 2 runs (9 atoms): 5 s (80 k-points, spin-polarised) and 5 s (384 k-points) on 4 vCPUs (Intel Xeon).", "LDA relaxation (9 atoms, 80 k-points, 6 steps): 11 s on 4 vCPUs (Intel Xeon).", "LDA single point with band energies, 2 runs (9 atoms, 80 k-points): 2 s (bands at 15 k-points) and 3 s (bands at 69 k-points) on 4 vCPUs (AMD EPYC).", "Together these used 1.7 vCPU-minutes."]}}